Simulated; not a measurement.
{"step": "Ni(Me-amd)* + H* → Ni* + HMe-amd*", "abbreviations": {"HMe-amd": "N,N'-dimethylacetamidine, C4H10N2", "Me-amd": "N,N'-dimethylacetamidinate, C4H9N2"}, "face": "NiSi₂(111)", "about": "Part of a network of reactions for the thermal atomic layer deposition of NiSi2 on itself. The slab was cut from the crystal at rev-vdW-DF2's lattice (a = 5.437 Å), and is 10.9 Å thick, with its lowest 50% of atoms held and Si outermost. In rev-vdW-DF2 it had the lowest surface energy of 18 endings of 9 low-index faces that aren't polar, each in its smallest cell, at chemical potentials midway between those of the film's equilibria with its two neighbouring solids. In rev-vdW-DF2's tests of this slab with Cl, CO and an adatom, a finer k-mesh than the energies' moved an energy of adsorption by up to 0.02 eV (2.5%), a wider cell (where the site was the same) by 0.009 eV (1.1%), and more held layers by 0.01 eV (1.2%), where the percentages are of those energies' mean size.", "method": "Plane-wave PAW DFT in our DFT code. rev-vdW-DF2 made the structures and vibrations, from starts that learned potentials proposed, and r²SCAN+rVV10, optB88-vdW and RPBE are single points on those structures. optB88-vdW is close kin to rev-vdW-DF2, so their agreement shows little, and RPBE has no dispersion, so it binds large fragments too weakly. A star marks what is adsorbed. Each fragment is alone in its cell on a clean face, where a film that grows is crowded and rough. Energies are electronic, with no zero-point energy unless they say so. The slab is Ni36Si72, with its lowest 54 atoms held, in a cell of 1.15 nm² by 30 Å, with a dipole correction. Its k-mesh is 2×2 shifted for structures and 3×3 shifted for energies, which are extrapolated from a Gaussian smearing of 0.2 eV. Each energy had a search for lower electronic states. rev-vdW-DF2's also tested for a magnet, and the other methods have spin only where it found one. Wavenumbers are with the slab held still, so by the reduced mass the stretch of a bond to one of its atoms is too low, by up to about half where that atom is much the lighter. Reactants and products are each at their lowest found, and apart, from runs that aren't among those timed here. Atoms count as bonded within 1.22 times the sum of their covalent radii plus 0.1 Å, and hollows of different stacking aren't told apart.", "search": "The learned potential PET-MAD began 64 scans, and refined the lowest, which it also tried at 24 other places. Another learned potential climbed from 32 copies of the lowest tops. DFT tried 2 of the lowest paths, and a lower one may exist. Moves between sites and conformers are taken to be faster than the step. One calculator jumped between all these structures, which is the likely cause of any warning on its trajectory's energy.", "known_errors": ["Against 15 barriers of small molecules on Ru, Rh, Ir and NiAl, derived from measurements (three are those of functionals that match molecular beams, one of them RPBE), the mean absolute error was 0.41 eV (46% of the mean size) in rev-vdW-DF2, 0.50 (55%) in r²SCAN+rVV10, 0.35 (39%) in optB88-vdW and 0.16 (18%) in RPBE. On average rev-vdW-DF2 put the 7 from the gas 0.56 eV (77%) too low, the 5 splittings on the surface 0.29 eV (31%) too low and the 3 recombinations 0.28 eV (22%) too high. In rev-vdW-DF2, 29 differences between them of over 0.2 eV (0.87 on average) were 58% off, and 86% had the right sign. So rev-vdW-DF2 missed our pass mark (0.2 eV and 25%, with differences under 50% off and 85% right in sign). RPBE met it. Trends between faces are barely tested. No measured case had a halogen, a precursor or a large ligand, or was on Mo or a silicide.", "In all 26 whole reactions that were checked against tabulated enthalpies (of metal halides, carbonyls and RuO₄), all four methods put the way from the gaseous precursor to the film too far uphill, by a mean 1.6 to 1.9 eV a molecule (47% to 57% of the mean size). Their spread doesn't show this error, and how it's shared among the steps is unknown.", "A random 162 steps were searched again on PET-MAD alone, about three times as hard and from another seed. In rev-vdW-DF2 its top was over 0.1 eV lower (about 14% of a typical barrier) in 24, and that much higher in 11. Only 10 of the lower ones were converged saddles that lead to the products, and those were at most 0.5 eV lower.", "As a test of the program alone, VASP made r²SCAN+rVV10 single points on the same structures for 1099 steps of smaller fragments without spin. Its barriers differed from our DFT code's by a mean 0.004 eV (0.6% of their mean size), and by at most 0.03."], "outcome": "The top is a saddle that was converged on DFT's forces, with a negative curvature along its mode. DFT relaxations from its two sides gave the structures before and after it. Those could stop at 0.05 eV/Å, so either may be a shelf and no true minimum.", "top_above_the_reactants_eV": {"rev-vdW-DF2": 1.63, "r²SCAN+rVV10": 1.79, "optB88-vdW": 1.64, "RPBE": 1.57, "range": "0.22 eV, 13% of their mean size (0.16 eV without RPBE)"}, "reaction_energy_eV": {"rev-vdW-DF2": 0.75, "r²SCAN+rVV10": 0.84, "optB88-vdW": 0.82, "RPBE": 0.7, "range": "0.14 eV, 18% of their mean size (0.09 eV without RPBE)", "signs": "agree"}, "rates": {"about": "By transition-state theory, at kT/h over the highest in free energy of the top and the two sides, with no tunnelling, diffusion or count of equivalent paths. Where two fragments meet, a constant is per site, and is to be multiplied by both coverages. The adsorbate's atoms vibrate harmonically on a rigid slab, with imaginary modes and those under 50 cm⁻¹ raised to that, which understates the entropy of what is loosely bound.", "°C": [200, 300, 400], "forward": {"rev-vdW-DF2_zero_point_change_to_the_top_eV": -0.09, "rev-vdW-DF2_prefactor_over_the_top_at_300_°C_per_s": "8.0e+12", "log10_rate_constant_per_s": {"rev-vdW-DF2": [-3.5, -0.6, 1.4], "r²SCAN+rVV10": [-5.3, -2.1, 0.2], "optB88-vdW": [-3.6, -0.7, 1.4], "RPBE": [-2.9, -0.1, 1.9], "range": [2.4, 2.0, 1.7], "range_without_RPBE": [1.8, 1.5, 1.2]}}, "backward": {"rev-vdW-DF2_zero_point_change_to_the_top_eV": -0.2, "rev-vdW-DF2_prefactor_over_the_top_at_300_°C_per_s": "2.3e+12", "log10_rate_constant_per_s": {"rev-vdW-DF2": [5.0, 6.4, 7.3], "r²SCAN+rVV10": [4.2, 5.7, 6.7], "optB88-vdW": [5.7, 6.9, 7.8], "RPBE": [5.1, 6.4, 7.3], "range": [1.5, 1.2, 1.1], "range_without_RPBE": [1.5, 1.2, 1.1]}}}, "in_rev-vdW-DF2": {"apart": {"Ni(Me-amd)*": "Ni to 3 Ni and 4 Si; N to 1 Si", "H*": "H to 1 Si", "Ni*": "Ni to 3 Ni and 4 Si", "HMe-amd*": "N to 1 Si"}, "along_the_path": {"before": {"eV_against_the_top_on_the_structures_mesh": -1.63, "parting_Ni1–N12_Å": 1.92, "forming_N12–H17_Å": 4.32, "bonded": "Ni to 3 Ni and 4 Si; N to 1 Si; H to 1 Si"}, "top": {"eV_against_the_top_on_the_structures_mesh": 0.0, "parting_Ni1–N12_Å": 3.68, "forming_N12–H17_Å": 1.55, "bonded": "Ni to 3 Ni and 4 Si; N to 1 Si; H to 1 Si"}, "after": {"eV_against_the_top_on_the_structures_mesh": -0.82, "parting_Ni1–N12_Å": 3.59, "forming_N12–H17_Å": 1.03, "bonded": "Ni to 3 Ni and 4 Si; N to 1 Si"}}, "at_the_top": {"bonds_to_the_slab_Å": {"Ni1–Si(s)": [2.18, 2.26, 2.27, 2.31], "Ni1–Ni(s)": [2.54, 2.54, 2.55], "N6–Si(s)": [1.83], "H17–Si(s)": [1.61]}, "own_bonds_Å": {"C2–N6": 1.46, "N6–C7": 1.38, "C7–C8": 1.51, "C7–N12": 1.3, "N12–C13": 1.45}, "bader_charge_e": -1.26, "bader_charges_e": {"Ni1": -0.35, "C2": 0.32, "N6": -1.39, "C7": 1.03, "C8": 0.01, "N12": -1.1, "C13": 0.35}, "work_function_eV": {"clean": 4.74, "with_it": 3.75}, "d_band_centre_of_the_bonded_atoms_when_clean_eV": -2.67, "largest_move_of_a_slab_atom_Å": 0.38, "wavenumbers_cm-1": "637i 24 61 97 119 135 163 172 203 207 218 227 236 248 298 327 402 514 540 606 779 803 955 999 1030 1069 1080 1104 1119 1157 1200 1325 1352 1387 1407 1415 1424 1432 1442 1452 1459 1592 2891 2908 2952 2954 2974 2986 2993 3016 3062", "structure_Å": "Ni1 0.00 0.00 0.52; C2 -2.38 2.71 2.57; H3 -3.37 3.18 2.72; H4 -1.79 2.80 3.49; H5 -1.86 3.30 1.80; N6 -2.48 1.32 2.12; C7 -2.82 0.36 3.04; C8 -3.17 0.83 4.44; H9 -3.80 1.73 4.41; H10 -2.27 1.08 5.01; H11 -3.72 0.05 4.98; N12 -2.81 -0.90 2.71; C13 -3.05 -1.94 3.70; H14 -4.07 -1.92 4.11; H15 -2.92 -2.91 3.20; H16 -2.33 -1.89 4.53; H17 -3.45 -1.57 1.47; Si(s) -0.01 0.03 -1.65; Ni(s) -1.91 -1.06 -0.79; Ni(s) 1.91 -1.08 -0.75; Ni(s) -0.07 2.24 -0.66; Si(s) -0.04 -2.22 0.08; Si(s) -2.04 1.07 0.36; Si(s) 1.90 1.15 0.08; Si(s) -3.87 -2.16 0.02"}}, "run_times": ["a search for a fragment's poses with the learned potential PET-MAD (124 atoms): 2,072 s on 16 vCPUs (Intel Xeon).", "a search for a step's saddles with the learned potential PET-MAD (125 atoms): 11,562 s on 16 vCPUs (Intel Xeon).", "rev-vdW-DF2 search for a saddle and its ends in our DFT code, with the learned potential PET-MAD choosing the steps, 2 runs (125 atoms): 769 to 1,607 s each on 16 vCPUs (AMD EPYC, Intel Xeon).", "rev-vdW-DF2 relaxation of a slab in our DFT code (108 atoms): 33 s on 16 vCPUs (AMD EPYC).", "rev-vdW-DF2 single point on a slab in our DFT code, with a search for lower electronic states, 3 runs (108 to 125 atoms): 26 to 527 s each on 16 vCPUs (AMD EPYC, Intel Xeon).", "r²SCAN+rVV10 single point on a slab in our DFT code, with a search for lower electronic states, 2 runs (108 to 125 atoms): 154 to 334 s each on 16 vCPUs (AMD EPYC, Intel Xeon).", "optB88-vdW single point on a slab in our DFT code, with a search for lower electronic states, 2 runs (108 to 125 atoms): 47 to 223 s each on 16 vCPUs (AMD EPYC, Intel Xeon).", "RPBE single point on a slab in our DFT code, with a search for lower electronic states, 2 runs (108 to 125 atoms): 34 to 82 s each on 16 vCPUs (AMD EPYC).", "searches for saddles and their ends with a learned potential, and not DFT (125 atoms): 30 s on one shared H100.", "rev-vdW-DF2 force constants of an adsorbate by finite differences in our DFT code, 3 runs (125 atoms): 571 to 833 s each on 16 vCPUs (AMD EPYC)."]}